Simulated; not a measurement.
{"formula": "RuOF2", "space_group": "Immm", "property": "Bader charges", "method": {"name": "r²SCAN+rVV10, with Bader's analysis of the density", "program": "our DFT code", "known_error": "In our tests on over 100 crystals, our DFT code's and VASP's mean charges of an element differed by 0.01 e in the median, and by about 0.3 e at most, in perchlorates, where our DFT code's match a calculation with all the electrons."}, "notes": ["A Bader charge is not an oxidation state: in a salt it's usually smaller, and in an alloy it also counts how the atoms share the space.", "Our own script averages the atoms' charges, and gives any maximum of the density on a bond between two like atoms of a non-metal or metalloid to those atoms.", "The remaining notes are on the crystal's structure and ground state.", "Without a U, the gap in r²SCAN+rVV10 of a compound with moments on an open d shell can be several times too narrow.", "r²SCAN+rVV10 can choose the wrong magnetic order, or give one to a crystal that really has none."], "caution": "The crystal's structure or ground state is in some doubt; see the notes after the results.", "structure": {"cell": {"a": 3.139, "b": 3.636, "c": 8.354}, "sites": [["Ru", "2a", 0, 0, 0], ["O", "2d", 0.5, 0, 0.5], ["F", "4j", 0.5, 0, 0.1519]], "relaxed_in": "r²SCAN+rVV10", "starting_structure": "a calculated one from the Open Quantum Materials Database"}, "values": {"mean_charges_e": {"Ru": 2.01, "O": -0.82, "F": -0.6}, "mean_basin_volumes_Å3": {"Ru": 11.1, "O": 12.2, "F": 12.2}}, "ground_state": {"method": "r²SCAN+rVV10", "program": "our DFT code", "energy_above_hull_meV_per_atom": 32, "magnetic_order": "antiferromagnetic"}, "notes_on_the_results": {"notes": ["The remaining notes are on the crystal's structure and ground state.", "The ground state leaves out spin–orbit coupling, which is strong on Ru, and can change or remove the moments, and with them the order and any gap."]}, "run_times": {"this_property": ["Our DFT code, r²SCAN+rVV10 single point with Bader charges (8 atoms, 448 k-points, spin-polarised): 12 s on 16 vCPUs (AMD EPYC)."]}}